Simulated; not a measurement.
{"formula": "As2S3O12", "space_group": "P2_1/c", "property": "spin–orbit splittings at the band edges", "method": {"name": "r²SCAN with spin–orbit coupling", "program": "dft", "known_error": "In our tests on 11 semiconductors with no atom heavier than tellurium, r²SCAN's split-off energies were typically 5% under the measured ones (in Carrier and Wei, arXiv:cond-mat/0403409), while its gaps are usually too narrow, and its spin splittings have had only one test against measurement (Sakano et al., arXiv:1205.3005)."}, "notes": ["The bands, and so the gap, were made self-consistent with spin–orbit coupling, with no atom moved.", "The crystal has an inversion, which with time reversal keeps every level twofold, so no band's spins are split.", "Coordinates of k are in the reciprocal axes of the conventional cell.", "The remaining notes are on the crystal's structure and ground state.", "The gap in r²SCAN+rVV10 is typically 20 to 30% too narrow, by our tests."], "values": {"r²SCAN_gap_without_the_coupling_eV": 5.31, "r²SCAN_gap_with_the_coupling_eV": 5.29, "valence_top_at": "Γ", "conduction_bottom_at": "near k = (0.42, 0, 0.33)", "valence_spin_splitting_meV": 0, "valence_spin_splitting_coefficient_α_eV_Å": 0, "conduction_spin_splitting_meV": 0, "conduction_spin_splitting_coefficient_α_eV_Å": 0}, "structure": {"cell": {"a": 9.371, "b": 5.201, "c": 19.01, "beta": 89.76}, "sites": [["As", "4e", 0.1251, 0.1803, 0.3686], ["As", "4e", 0.3718, 0.2517, 0.1288], ["S", "4e", 0.1424, 0.5805, 0.6842], ["S", "4e", 0.1969, 0.0501, 0.5139], ["S", "4e", 0.4209, 0.1448, 0.8489], ["O", "4e", -0.0004, 0.5552, 0.6424], ["O", "4e", 0.1081, 0.0531, 0.5761], ["O", "4e", 0.1417, 0.2371, 0.9635], ["O", "4e", 0.156, 0.6676, 0.2125], ["O", "4e", 0.1511, 0.1382, 0.2303], ["O", "4e", 0.2174, 0.6831, 0.9761], ["O", "4e", 0.2624, 0.0709, 0.8454], ["O", "4e", 0.253, 0.5414, 0.6241], ["O", "4e", 0.3449, 0.1633, 0.5359], ["O", "4e", 0.4282, 0.1001, 0.3789], ["O", "4e", 0.4912, 0.095, 0.7833], ["O", "4e", 0.4793, 0.5521, 0.4037]], "relaxed_in": "r²SCAN+rVV10", "starting_structure": "a measured one from the Crystallography Open Database"}, "ground_state": {"method": "r²SCAN+rVV10", "program": "dft", "energy_above_hull_meV_per_atom": 0, "magnetic_order": "none"}, "notes_on_the_results": {"notes": ["Without the coupling, neither edge is a threefold level that lies clear of the other bands, so no split-off energy is given."]}, "run_times": {"this_property": ["r²SCAN single point, 2 runs (68 atoms): 13 s (12 k-points) and 29 s (40 k-points) on 16 vCPUs (AMD EPYC).", "r²SCAN single point with band energies, 3 runs (68 atoms, 12 k-points): from 30 s (bands at 30 k-points) to 61 s (bands at 60 k-points) on 16 vCPUs (AMD EPYC), summing to 2.0 min.", "r²SCAN+SOC single point with band energies (68 atoms, 12 k-points, with a search for the band edges over many further k-points): 86 s on 16 vCPUs (AMD EPYC).", "Together these used 67 vCPU-minutes."]}}